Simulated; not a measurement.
{"formula": "SrSi7N10", "space_group": "Pc", "property": "point defect", "of": {"defect": "N vacancy", "site": ["N", "2a", 0.6319, 0.1298, 0.3006]}, "method": {"name": "r²SCAN supercell at one k-point, searched from several starting structures in PBEsol, corrected for its size, and set against HSE06's band edges", "program": "VASP 6.6.1, with our DFT code for the band edges and the permittivity, and pydefect 0.10.1 for the correction", "known_error": "Seven anion vacancies' levels were 0.6 eV from measured ones on average; formation energies were 0.5 eV off for Schottky and Frenkel pairs, nearly all in halides, and a like calculation of neutral oxygen vacancies was 0.8 eV off."}, "notes": ["The remaining notes are on the crystal's structure and ground state.", "The gap in r²SCAN is typically 20 to 30% too narrow, by our tests."], "caution": "Some of these results are doubtful; see the notes after them.", "values": {"host_band_gap_eV": 5.32, "stable_charges": [3, 1, 0, -1, -2, -3], "further_charges_may_be_stable": true, "transition_levels": [{"charges": "+3/+1", "above_valence_band_eV": 1.22, "below_conduction_band_eV": 4.11}, {"charges": "+1/0", "above_valence_band_eV": 2.97, "below_conduction_band_eV": 2.35}, {"charges": "0/-1", "above_valence_band_eV": 3.24, "below_conduction_band_eV": 2.08}, {"charges": "-1/-2", "above_valence_band_eV": 4.45, "below_conduction_band_eV": 0.87}, {"charges": "-2/-3", "above_valence_band_eV": 4.84, "below_conduction_band_eV": 0.49}], "formation_energy_with_fermi_level_at_valence_band_top_eV": {"+3": -2.43, "+2": -0.97, "+1": 0.0, "0": 2.97, "-1": 6.21, "-2": 10.66, "-3": 15.5}, "formation_energy_with_fermi_level_in_mid_gap_eV": 2.66, "growth_for_these_energies": {"favours_the_defect": "most", "chemical_potentials_from_elements_at_0_K_eV": {"N": -2.15}, "in_equilibrium_with": ["the phases into which the crystal would decompose, in its place", "solid Si₃N₄ from the Materials Project", "solid Sr₂Si₅N₈ from the Materials Project", "solid SrSi₆N₈ from the Materials Project"]}, "opposite_growth": {"chemical_potentials_from_elements_at_0_K_eV": {"N": -1.03}, "in_equilibrium_with": ["the phases into which the crystal would decompose, in its place", "N₂ gas at 1000 K and 1 bar"], "adds_to_formation_energy_eV": 1.12}, "unpaired_electrons": {"+3": 0, "+1": 0, "0": 1, "-1": 0, "-2": 1, "-3": 0}, "capture_of_a_carrier": {"charge_before": 0, "captures": "hole", "zero_phonon_line_eV": 2.97, "relaxation_energy_eV": 1.07, "mean_phonon_energy_meV": 72, "huang_rhys_factor": 14.9, "classical_barrier_to_nonradiative_capture_eV": 0.84, "emission_peak_if_radiative_eV": 1.9, "emission_width_at_300_K_eV": 0.7}}, "structure": {"cell": {"a": 6.835, "b": 6.729, "c": 9.61, "beta": 106.11}, "sites": [["Sr", "2a", 0.005, 0.0507, 0.0054], ["Si", "2a", 0.1015, 0.3761, 0.3556], ["Si", "2a", 0.2852, 0.3654, 0.6721], ["Si", "2a", 0.4121, 0.0258, 0.3372], ["Si", "2a", 0.467, 0.3708, 0.9773], ["Si", "2a", 0.5972, 0.0267, 0.649], ["Si", "2a", 0.6548, 0.3805, 0.2811], ["Si", "2a", 0.8419, 0.395, 0.5913], ["N", "2a", 0.0635, 0.3821, 0.532], ["N", "2a", 0.2037, 0.156, 0.3335], ["N", "2a", 0.2471, 0.416, 0.8405], ["N", "2a", 0.3827, 0.1317, 0.6879], ["N", "2a", 0.4524, 0.4619, 0.1411], ["N", "2a", 0.5043, 0.1175, 0.9931], ["N", "2a", 0.6319, 0.1298, 0.3006], ["N", "2a", 0.6644, 0.4986, 0.4406], ["N", "2a", 0.7952, 0.1659, 0.6437], ["N", "2a", 0.872, 0.422, 0.2263]], "relaxed_in": "r²SCAN", "starting_structure": "a calculated one from the Materials Project"}, "ground_state": {"method": "r²SCAN", "program": "our DFT code", "energy_above_hull_meV_per_atom": 16, "magnetic_order": "none"}, "notes_on_the_results": {"notes": ["Charges from +3 to −3 were calculated, in a supercell of 72 atoms whose images lie 9.6 Å apart. There, at one mean-value k-point, away from Γ, VASP relaxed 19 defect structures with PBEsol, and then, with r²SCAN, the best at each charge that the defect held. A relaxation stops, often at its first step in the second functional, once it is predicted to gain under 4 meV more in the first or 8 meV in the second, and that gain is counted. One that runs out of steps may have up to 50 meV left. The size correction (after Kumagai and Oba) uses a static permittivity of 9 to 25 by axis. Of three sites it is on the one that is lowest at a charge of +3, by 0.39 and 2.49 eV in PBEsol. Its other charges were started only there, and on another site its levels may differ. Of the ten sites that N has, only three were calculated.", "Aligned by the mean electrostatic potential, HSE06's valence-band top lies 0.64 eV below r²SCAN's, and its conduction-band bottom 0.11 eV above r²SCAN's, whose gap is 4.57 eV with the supercell's settings. Unless it is said below, a deep level stays put while those edges move, so its depth changes by that edge's shift.", "The level (+3/+1) takes more than one electron at once (negative U), and there the charge +2 lies 0.25 eV higher.", "At a charge of +3, one Si atom nearby moves 1.2 Å away from the site, and then has 4 N at 1.69 to 1.83 Å. At a charge of +1, its 3 nearest Si (at first 1.71 to 1.78 Å away) move by up to 0.1 Å outwards and 0.2 Å inwards. At a charge of 0, with one unpaired electron and 64% of the atoms' spin on two Si and one N, its 3 nearest Si (at first 1.71 to 1.78 Å away) move by up to 0.1 Å outwards and 0.3 Å inwards. At a charge of −1, its 3 nearest Si (at first 1.71 to 1.78 Å away) move by up to 0.1 Å outwards and 0.4 Å inwards. At a charge of −2, with one unpaired electron and 39% of the atoms' spin on one Si and one Sr, its 3 nearest Si (at first 1.71 to 1.78 Å away) move by up to 0.5 Å inwards.", "These energies put the crystal 16 meV per atom above its competing phases of other formulas, which is within the functional's error, so it is taken as level with them, which narrows the chemical potentials' range or fixes them.", "At a charge of 0 the defect can capture a hole from the valence-band top, which frees 2.97 eV. The atoms then move, by 2.7 amu^½ Å in mass-weighted distance, and give 1.07 eV to phonons, so the emission peaks at 1.90 eV. Of that relaxation, 0.34 eV is the correction for the cell's size, mostly for the ions' polarisation beyond it. The motion and its forces are only those within the cell. By the forces that set off that motion, the phonons' mean energy is 72 meV, and so the Huang–Rhys factor is 15. That makes the band 0.66 eV wide at half its height in the cold, and 0.70 eV at 300 K. The two states' parabolas cross 0.84 eV up, which is the classical barrier to capture without light. Any error in HSE06's gap passes into these energies. Stiff modes rule the phonons' mean energy, so the Huang–Rhys factor is a lower bound. The hole is taken from its band's edge, though by this method it first traps itself in this crystal, by 0.60 eV, which would lower the zero-phonon line by as much. In our tests in GaN, this method's emission peaks were 0.15 to 0.9 eV too low.", "With the Fermi level at the conduction-band bottom, Si on N's site and a distant vacancy of Si together cost 1.2 eV less, so there this vacancy may turn into such a pair.", "N₂ is taken as no richer than at 1000 K and 1 bar, and all else is at 0 K. With the Fermi level less than 0.81 eV above the valence-band top, or less than 0.16 eV below the conduction-band bottom, its energy is below zero, so it would form until it had pushed the Fermi level back.", "The size correction reaches 1.5 eV, so the energy at a charge of −3 is less sure. By this method, the last electron at a charge of −3 is bound hardly more deeply, if at all, than one that traps itself in the perfect crystal, which gains perhaps 0.70 eV with its self-interaction avoided. So it may belong or pass to the host, and that charge may not be stable. Its structure at a charge of −3 isn't described here, and may differ by bonds that are broken or made. Only the nearest neighbours are listed, so longer bonds may be left out. HSE06 often makes so wide a gap too narrow, by a few tenths of an eV or, in the widest, by over 2 eV, so levels may lie further from one edge or both than is given, and one just inside the true gap may be missed. The edges' error also passes into the formation energies of charged states, and of those with a shallow or localised carrier."]}, "run_times": {"this_property": ["Our DFT code, r²SCAN single point (36 atoms, 24 k-points): 22 s on 4 vCPUs (AMD EPYC).", "Our DFT code, HSE06 single point with band energies (36 atoms, 12 k-points, bands at 1 k-point): 1.8 min on 16 vCPUs (AMD EPYC).", "Our DFT code, r²SCAN single point with band energies (36 atoms, 48 k-points, bands at 4 k-points): 13 s on 16 vCPUs (AMD EPYC).", "Our DFT code, r²SCAN DFPT Γ-point phonons, permittivity and Born charges with their ground state (36 atoms, 24 k-points, further k-points of its own for the field's response): 1.7 min on 16 vCPUs (AMD EPYC).", "pydefect, finite-size charge corrections, 24 runs: 2 to 3 s each on 4 vCPUs (AMD EPYC), summing to 57 s.", "Its runs, timed or not, include those on the perfect crystal, and any on an element, but not those behind its hull of competing phases."]}}